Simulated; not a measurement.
{"material": "amorphous SiO₂/largely crystalline HfO₂ with an oxide layer of 75% Ti and 25% Li", "family": "dipole layers between amorphous silica and largely crystalline hafnia", "design": {"dopant": "Li", "codopant": "Ti", "share": 75}, "added_cations_1e14_per_cm2": {"Li": 1.81, "Ti": 5.44}, "method": "Learned potentials made this structure. NEP89 quenched the two films, and PET-MAD relaxed them, and then, with every mass set to 25 u, melted the middle of the stack at 5000 K, held it at 3200 K for 4.5 ps, cooled it to 1400 K in 9 ps and then to 100 K, and relaxed it. r²SCAN at 500 eV (PAW, Γ point, dipole correction) then relaxed it for up to 12 steps, towards 0.12 eV/Å. Atoms tagged 0 stayed where the potentials put them, and those tagged 2 moved as one body. The undoped stacks' and crystalline oxides' values were calculated beforehand in the DFT code, with the same PAW files. A threshold shift is the vacuum step of a blank, which is the same stack with a layer of HfO₂, less this stack's.", "check_against_measurements": "This method missed its check: for six elements, differences between mean shifts were 0.32 V off, where 0.25 was allowed and predicting no change gives 0.44. That supports a large change's direction, and not its size. The other quantities are unchecked. No measured shift was compared for Li. Measured with Ti alone, in other stacks: about +0.25 V for 1 nm of its oxide (Maeng et al., Applied Physics Letters 96, 082905, 2010).", "limits": "There is no silicon channel, gate metal or fixed charge, and the layer was put at the interface by hand. The potentials have no explicit long-range electrostatics. PET-MAD's energies favour large dipoles more than r²SCAN's do, so it probably exaggerates differences between layers. The slab's free faces can set its gap. The melt's height is fixed by an assumed volume for each oxide, which the added thickness mostly repeats.", "note": "This is one small glass. Its step scatters from glass to glass by 0.6 to 1.2 V, depending on the layer, so only the mean of many is a prediction. A state's shares are as the DFT code divides it among the atoms, and another division would give other shares.", "zero_of_the_shifts": "The blank only adds HfO₂ to HfO₂, which should shift nothing, yet its vacuum step lies 0.26 ± 0.05 V from that of the stack with no layer, for an unknown cause. So the zero of these shifts is unsure by about that much, and those from the blank were mostly more negative than the measured ones.", "threshold_shift_of_all_cells_V": {"mean": -0.454, "standard_error": 0.077, "cells": 128, "mean_from_the_stack_with_no_layer": -0.189}, "r2SCAN": {"vacuum_step_hafnia_less_silica_eV": -1.499, "slab_gap_eV": 3.127, "highest_filled_state_shares": {"O": 0.96, "Si": 0.0, "Hf": 0.04, "Ti": 0.0, "Li": 0.0}, "lowest_empty_state_shares": {"O": 0.22, "Si": 0.01, "Hf": 0.03, "Ti": 0.74, "Li": 0.0}, "threshold_shift_V": -0.504, "largest_force_left_eV_per_angstrom": 0.072, "dopants": {"Li": {"effective_coordination_number": 3.24, "oxygen_bond_angstrom": 1.99, "share_of_its_oxygens_on_Si": 0.86, "share_of_its_oxygens_on_Hf": 0.29}, "Ti": {"effective_coordination_number": 5.06, "oxygen_bond_angstrom": 1.917, "share_of_its_oxygens_on_Si": 0.39, "share_of_its_oxygens_on_Hf": 0.48}}, "Si_O_Si_bridges": 41, "oxygens_on_one_Si": 14, "O_O_bonds": 0}, "structure_from_the_learned_potentials": {"cell_angstrom": [10.5, 10.5, 29.0], "elements": "O O Si O Si Si Si O O O O Si O O O O O O O Si O Si O Si O Si Si O O Si O Si O O O O O Si O O Si O Si Si O O Si O O O O Si Si O O O Si O Si O O O O O O O O Si O Si Si O Hf O O Hf O Hf O O Hf O Hf O O O O O Hf Hf O O Hf O O O O Hf O O Hf O O O O O O O Hf Hf O O O O Hf O Hf O Hf Hf O O Hf Hf Hf O O Hf O O Hf O Hf O O O O Hf O Hf O O O O O O O Ti O O O Li O O Ti O O Ti Ti O O Ti Li O Ti", "tags": "011100011011011010010101011011011011110001000101111110110001100010011101221111111222212112211211212112111122122121222221122211212222211122112121111111111111111111111", "positions_angstrom": [[1.367, 3.552, 9.117], [4.491, 3.095, 10.909], [7.696, 5.24, 10.421], [10.468, 7.707, 11.573], [2.68, 0.043, 7.322], [1.785, 3.06, 7.62], [7.221, 2.867, 6.006], [1.63, 9.602, 11.834], [9.249, 9.886, 11.134], [1.906, 1.447, 7.554], [4.23, 9.204, 13.008], [2.994, 8.635, 12.111], [5.672, 4.278, 8.709], [8.876, 9.23, 16.041], [3.404, 5.163, 10.038], [3.459, 10.0, 8.668], [1.296, 8.196, 16.92], [0.466, 3.497, 6.695], [2.461, 7.602, 8.647], [3.282, 3.028, 16.784], [6.526, 1.433, 5.604], [5.797, 9.651, 13.279], [8.234, 2.994, 7.358], [7.687, 10.162, 10.671], [9.153, 5.465, 6.628], [4.918, 4.51, 10.163], [8.866, 2.412, 14.23], [6.089, 9.77, 6.838], [7.55, 1.248, 10.724], [4.022, 1.056, 14.507], [8.081, 5.749, 8.946], [0.216, 9.168, 11.005], [8.827, 4.504, 16.661], [5.876, 3.805, 6.218], [9.056, 0.809, 14.454], [8.697, 5.918, 11.489], [6.099, 5.423, 10.839], [1.934, 4.467, 10.326], [10.291, 7.312, 7.941], [7.688, 7.738, 7.416], [4.943, 3.433, 7.529], [10.23, 3.087, 14.831], [8.811, 6.591, 7.749], [9.366, 3.856, 6.475], [3.839, 0.305, 6.174], [3.797, 8.354, 10.759], [5.399, 0.698, 6.57], [3.303, 1.691, 13.141], [8.457, 1.13, 16.916], [6.659, 9.615, 11.867], [2.483, 7.247, 12.716], [10.283, 6.136, 11.71], [7.753, 2.578, 11.578], [5.242, 8.067, 8.628], [8.02, 3.67, 10.443], [1.962, 3.812, 16.252], [3.756, 8.474, 9.2], [8.5, 3.417, 5.086], [6.584, 8.789, 8.006], [4.193, 4.163, 13.288], [8.414, 6.989, 15.259], [1.533, 9.385, 7.025], [3.312, 3.668, 7.319], [7.314, 9.8, 9.054], [5.395, 6.732, 19.42], [0.505, 9.265, 9.418], [5.182, 1.82, 7.761], [9.422, 0.279, 15.966], [9.05, 2.608, 12.603], [3.567, 3.074, 12.285], [1.046, 8.33, 8.204], [0.526, 0.296, 16.214], [8.465, 9.69, 22.38], [4.967, 0.625, 23.907], [0.196, 2.354, 17.772], [1.349, 0.405, 18.289], [1.287, 7.103, 19.642], [5.199, 5.83, 17.622], [8.307, 9.551, 20.297], [7.024, 9.11, 17.95], [10.378, 3.068, 19.73], [10.212, 5.558, 22.098], [1.46, 4.439, 22.384], [3.215, 0.302, 22.095], [3.213, 5.549, 22.089], [2.932, 1.896, 17.913], [10.215, 0.307, 22.087], [8.375, 7.062, 19.878], [1.351, 6.329, 17.775], [6.715, 7.025, 23.48], [1.463, 0.624, 23.908], [6.713, 4.517, 18.449], [3.311, 8.531, 16.362], [1.46, 3.066, 23.858], [3.916, 4.13, 17.842], [0.456, 5.936, 15.855], [4.96, 3.067, 23.862], [8.535, 5.555, 18.522], [3.212, 3.023, 21.902], [6.506, 8.813, 14.473], [6.804, 3.067, 19.802], [8.462, 5.878, 23.914], [3.036, 9.633, 18.124], [1.663, 4.231, 20.223], [3.301, 6.925, 18.037], [8.691, 1.918, 19.757], [10.213, 8.281, 21.901], [6.714, 8.279, 21.897], [6.617, 8.201, 19.8], [10.214, 7.028, 23.486], [4.964, 5.876, 23.903], [4.903, 9.278, 20.26], [10.215, 3.031, 21.9], [8.606, 4.331, 20.215], [3.215, 7.022, 23.477], [3.214, 8.275, 21.893], [10.216, 1.774, 23.482], [6.716, 0.306, 22.09], [6.715, 1.772, 23.485], [3.126, 3.022, 19.757], [10.045, 10.023, 18.572], [8.465, 0.624, 23.908], [1.464, 9.689, 22.379], [3.214, 1.772, 23.486], [10.091, 8.348, 19.711], [4.916, 3.774, 20.314], [8.464, 8.319, 23.853], [3.135, 8.315, 19.711], [4.963, 8.317, 23.851], [8.466, 3.066, 23.855], [4.964, 4.434, 22.383], [6.715, 5.554, 22.092], [8.464, 4.441, 22.385], [1.441, 1.682, 19.914], [6.273, 1.399, 18.973], [7.164, 6.525, 17.17], [1.466, 8.318, 23.852], [4.965, 9.688, 22.379], [4.136, 2.317, 15.575], [7.969, 0.382, 18.668], [1.466, 5.877, 23.909], [6.483, 2.865, 12.512], [6.709, 3.027, 21.904], [7.005, 5.35, 13.695], [2.079, 3.548, 11.712], [3.208, 10.31, 15.204], [5.512, 0.618, 14.0], [1.546, 6.657, 14.182], [0.59, 8.194, 14.45], [0.715, 5.485, 10.545], [1.506, 9.517, 20.19], [0.487, 3.635, 13.057], [0.032, 4.755, 18.384], [7.575, 3.165, 14.847], [10.058, 7.698, 15.934], [5.19, 7.806, 16.543], [2.928, 6.834, 15.332], [0.098, 3.719, 16.556], [5.967, 3.974, 13.906], [0.329, 5.534, 13.11], [5.777, 4.835, 15.804], [7.582, 5.276, 15.531], [1.287, 10.13, 14.609], [9.82, 7.191, 17.874], [7.054, 8.245, 16.162]]}, "structure_after_r2SCAN": {"cell_angstrom": [10.5, 10.5, 29.0], "elements": "O O Si O Si Si Si O O O O Si O O O O O O O Si O Si O Si O Si Si O O Si O Si O O O O O Si O O Si O Si Si O O Si O O O O Si Si O O O Si O Si O O O O O O O O Si O Si Si O Hf O O Hf O Hf O O Hf O Hf O O O O O Hf Hf O O Hf O O O O Hf O O Hf O O O O O O O Hf Hf O O O O Hf O Hf O Hf Hf O O Hf Hf Hf O O Hf O O Hf O Hf O O O O Hf O Hf O O O O O O O Ti O O O Li O O Ti O O Ti Ti O O Ti Li O Ti", "tags": "011100011011011010010101011011011011110001000101111110110001100010011101221111111222212112211211212112111122122121222221122211212222211122112121111111111111111111111", "positions_angstrom": [[1.367, 3.552, 9.117], [4.484, 3.155, 10.899], [7.68, 5.267, 10.418], [10.423, 7.755, 11.576], [2.68, 0.043, 7.322], [1.785, 3.06, 7.62], [7.221, 2.867, 6.006], [1.621, 9.639, 11.82], [9.24, 9.937, 11.113], [1.906, 1.447, 7.554], [4.206, 9.235, 13.027], [2.985, 8.676, 12.093], [5.672, 4.278, 8.709], [8.949, 9.38, 15.997], [3.396, 5.209, 9.989], [3.459, 10.0, 8.668], [1.362, 8.342, 16.85], [0.466, 3.497, 6.695], [2.461, 7.602, 8.647], [3.34, 3.18, 16.722], [6.526, 1.433, 5.604], [5.776, 9.721, 13.237], [8.234, 2.994, 7.358], [7.674, 10.196, 10.658], [9.153, 5.465, 6.628], [4.91, 4.56, 10.142], [8.889, 2.543, 14.199], [6.089, 9.77, 6.838], [7.528, 1.281, 10.745], [4.043, 1.182, 14.46], [8.081, 5.749, 8.946], [0.2, 9.207, 11.001], [8.874, 4.674, 16.616], [5.876, 3.805, 6.218], [9.09, 0.942, 14.415], [8.698, 5.921, 11.482], [6.085, 5.482, 10.815], [1.925, 4.523, 10.294], [10.291, 7.312, 7.941], [7.688, 7.738, 7.416], [4.943, 3.433, 7.529], [10.256, 3.222, 14.788], [8.811, 6.591, 7.749], [9.366, 3.856, 6.475], [3.839, 0.305, 6.174], [3.818, 8.412, 10.759], [5.399, 0.698, 6.57], [3.288, 1.803, 13.122], [8.544, 1.298, 16.868], [6.624, 9.646, 11.827], [2.471, 7.266, 12.637], [10.28, 6.179, 11.696], [7.736, 2.629, 11.568], [5.242, 8.067, 8.628], [7.971, 3.694, 10.406], [2.028, 3.98, 16.191], [3.756, 8.474, 9.2], [8.5, 3.417, 5.086], [6.584, 8.789, 8.006], [4.209, 4.272, 13.266], [8.47, 7.153, 15.215], [1.533, 9.385, 7.025], [3.312, 3.668, 7.319], [7.314, 9.8, 9.054], [5.398, 6.982, 19.371], [0.505, 9.265, 9.418], [5.182, 1.82, 7.761], [9.496, 0.43, 15.921], [9.051, 2.708, 12.567], [3.569, 3.18, 12.272], [1.046, 8.33, 8.204], [0.598, 0.446, 16.155], [8.562, 9.89, 22.316], [5.064, 0.825, 23.844], [0.265, 2.537, 17.712], [1.448, 0.559, 18.252], [1.372, 7.308, 19.576], [5.253, 6.002, 17.585], [8.382, 9.757, 20.231], [7.096, 9.298, 17.893], [10.461, 3.247, 19.663], [10.309, 5.758, 22.035], [1.557, 4.638, 22.32], [3.312, 0.502, 22.032], [3.31, 5.749, 22.026], [2.984, 2.051, 17.844], [10.312, 0.507, 22.024], [8.438, 7.257, 19.817], [1.414, 6.494, 17.739], [6.812, 7.225, 23.417], [1.56, 0.824, 23.845], [6.774, 4.744, 18.425], [3.367, 8.664, 16.282], [1.557, 3.266, 23.795], [3.999, 4.269, 17.774], [0.488, 6.077, 15.822], [5.057, 3.267, 23.799], [8.608, 5.749, 18.471], [3.309, 3.223, 21.838], [6.533, 8.94, 14.437], [6.879, 3.271, 19.749], [8.559, 6.077, 23.851], [3.124, 9.764, 18.044], [1.773, 4.424, 20.137], [3.357, 7.064, 17.96], [8.771, 2.116, 19.69], [10.31, 8.48, 21.838], [6.811, 8.479, 21.834], [6.69, 8.401, 19.745], [10.311, 7.228, 23.423], [5.061, 6.076, 23.84], [4.997, 9.506, 20.206], [10.312, 3.231, 21.837], [8.691, 4.526, 20.156], [3.312, 7.222, 23.413], [3.311, 8.475, 21.83], [10.312, 1.974, 23.418], [6.813, 0.506, 22.027], [6.812, 1.972, 23.422], [3.215, 3.201, 19.694], [10.131, 10.207, 18.525], [8.562, 0.824, 23.844], [1.561, 9.889, 22.316], [3.311, 1.972, 23.423], [10.172, 8.538, 19.651], [4.998, 3.987, 20.254], [8.56, 8.519, 23.79], [3.26, 8.477, 19.638], [5.06, 8.517, 23.788], [8.563, 3.266, 23.792], [5.06, 4.634, 22.32], [6.812, 5.754, 22.028], [8.561, 4.641, 22.322], [1.519, 1.871, 19.862], [6.34, 1.611, 18.91], [7.217, 6.704, 17.126], [1.563, 8.518, 23.789], [5.062, 9.888, 22.316], [4.194, 2.452, 15.517], [8.027, 0.586, 18.616], [1.563, 6.076, 23.846], [6.481, 2.968, 12.508], [6.806, 3.227, 21.841], [7.026, 5.495, 13.657], [2.08, 3.646, 11.702], [3.235, 10.45, 15.168], [5.503, 0.709, 13.914], [1.581, 6.729, 14.152], [0.668, 8.303, 14.395], [0.707, 5.547, 10.51], [1.62, 9.716, 20.115], [0.489, 3.696, 13.001], [0.089, 4.932, 18.331], [7.604, 3.309, 14.814], [10.135, 7.859, 15.892], [5.248, 7.961, 16.506], [2.98, 6.958, 15.268], [0.15, 3.893, 16.497], [5.992, 4.108, 13.888], [0.333, 5.59, 13.096], [5.836, 4.993, 15.778], [7.627, 5.444, 15.472], [1.334, 10.256, 14.54], [9.893, 7.372, 17.825], [7.112, 8.403, 16.124]]}, "run_times": ["melt and quench of 2 cells with the learned potential PET-MAD, 64 runs (165 atoms): 2,270 to 5,485 s each on 4 vCPUs (AMD EPYC, Intel Xeon).", "r²SCAN relaxation, 128 runs (165 atoms): 124 to 843 s each on 16 vCPUs (AMD EPYC, Intel Xeon).", "HSE06 single point, 4 runs (165 atoms): 485 to 1,230 s each on 16 vCPUs (AMD EPYC, Intel Xeon)."]}